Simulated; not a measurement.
{"formula": "Ti3TaO8", "space_group": "P2", "property": "lattice thermal conductivity", "of": {"temperature_K": 300}, "method": {"name": "harmonic phonons by finite displacements in r²SCAN+U", "program": "Our DFT code for the forces and phonopy 4.13 for the interpolation, with our own scripts for the force constants and sums", "known_error": "In our tests of r²SCAN, 11 of 136 crystals with a measured structure had an imaginary mode, and in 7 crystals whose lowest mode was at 20i to 73i cm⁻¹, VASP's lay within 9 cm⁻¹ of it."}, "notes": ["Wavevectors q are in the reciprocal axes of the conventional cell.", "The values leave out spin–orbit coupling.", "The remaining notes are on the crystal's structure and ground state.", "r²SCAN+U can choose the wrong magnetic order, or give one to a crystal that really has none.", "A U can give moments to a compound with one d electron that really has none, as it does the metal SrVO₃, and VO₂, whose ions really pair."], "caution": "Some of these results are doubtful; see the notes after them.", "structure": {"cell": {"a": 4.623, "b": 5.563, "c": 5.018, "beta": 89.86}, "sites": [["Ti", "1a", 0, 0, 0], ["Ti", "1b", 0, 0.6707, 0.5], ["Ti", "1c", 0.5, 0.5157, 0], ["Ta", "1d", 0.5, 0.1718, 0.5], ["O", "2e", 0.228, 0.9576, 0.653], ["O", "2e", 0.2316, 0.7202, 0.1723], ["O", "2e", 0.2813, 0.2303, 0.172], ["O", "2e", 0.2695, 0.4651, 0.6709]], "relaxed_in": "r²SCAN+U (U = 1.4 eV on Ti)", "starting_structure": "a guess, made by putting other elements into another crystal's structure, and relaxing or resizing it with learned potentials"}, "values": {"conductivity_W_per_m_K": null}, "ground_state": {"method": "r²SCAN+U", "program": "our DFT code", "energy_above_hull_meV_per_atom": 13, "magnetic_order": "ferromagnetic", "kind_of_order_is_decided_in_this_method": false}, "notes_on_the_results": {"notes": ["No conductivity was calculated, since the Boltzmann equation needs every phonon to be real.", "There are imaginary modes at 8 of the 8 wavevectors that were calculated. The lowest calculated mode is 461i cm⁻¹ at q = (0, 1/2, 0). It has 77% of its kinetic energy on O and 22% on Ti. O moves furthest. So the crystal, as calculated, would distort at 0 K.", "In a magnet with a gap, an imaginary mode of over half the spectrum's highest frequency may mean that the electrons' calculated state is itself unstable, or nearly so, to another order of charges or orbitals. Its size may then be far off, and it needn't show that the real crystal distorts.", "The remaining notes are on the crystal's structure and ground state.", "The magnetic order is undecided, since the lowest states are too close to rank with confidence.", "The gap depends on the order: in r²SCAN+U and on the same k-points, another state, with opposed spins and no net moment, has a gap that is 0.08 eV wider."]}, "run_times": {"this_property": ["Our DFT code, r²SCAN+U single point, 169 runs (spin-polarised): from 31 s (12 atoms, 384 k-points) to 3.7 min (24 atoms, 192 k-points) on 16 vCPUs (AMD EPYC), summing to 5.2 h.", "Our DFT code, PBEsol+U single point, 5 runs (12 atoms, spin-polarised): from 8 s (48 k-points, light settings) to 31 s (300 k-points) on 4 vCPUs (AMD EPYC), summing to 66 s.", "Our DFT code, PBEsol+U search for the lowest filling of the orbitals, 2 runs (12 atoms, 24 k-points, spin-polarised, light settings): 6 to 22 s each on 4 vCPUs (AMD EPYC).", "Our DFT code, PBEsol+U relaxation (12 atoms, 72 k-points, spin-polarised, 8 steps): 28 s on 4 vCPUs (AMD EPYC).", "Our DFT code, PBEsol+U single point with band energies, 2 runs (12 atoms, 300 k-points, spin-polarised): 13 s (bands at 15 k-points) and 22 s (bands at 127 k-points) on 16 vCPUs (AMD EPYC).", "Our DFT code, PBEsol+U DFPT permittivity and Born charges with their ground state (12 atoms, 108 k-points, 144-point k-mesh for the field's response in a reduced basis, 384-point k-mesh for the sum of the electric susceptibility, spin-polarised): 3.2 min on 16 vCPUs (AMD EPYC).", "phonopy, phonon spectrum and thermal properties from given force constants (12 atoms): 10 s on 4 vCPUs (Intel Xeon).", "phonopy, phonon density of states from given force constants (12 atoms): 5 s on 4 vCPUs (Intel Xeon).", "Together these used 84 vCPU-hours."]}}